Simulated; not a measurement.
{"formula": "BaSn2F6", "space_group": "C2/c", "property": "lattice thermal conductivity", "of": {"temperature_K": 300}, "method": {"name": "harmonic phonons by finite displacements in r²SCAN", "program": "Our DFT code for the forces and phonopy 4.13 for the interpolation, with our own scripts for the force constants and sums", "known_error": "In our tests of r²SCAN, 11 of 136 crystals with a measured structure had an imaginary mode, and in 7 crystals whose lowest mode was at 20i to 73i cm⁻¹, VASP's lay within 9 cm⁻¹ of it."}, "notes": ["The values leave out spin–orbit coupling.", "The remaining notes are on the crystal's structure and ground state.", "The gap of a halide in r²SCAN is typically 25 to 35% too narrow, by our tests."], "caution": "Some of these results are doubtful; see the notes after them.", "structure": {"cell": {"a": 11.524, "b": 9.323, "c": 7.519, "beta": 129.46}, "sites": [["Ba", "4e", 0, 0.1535, 0.25], ["Sn", "8f", 0.1652, 0.4007, 0.0291], ["F", "8f", 0.112, 0.0768, 0.6885], ["F", "8f", 0.1938, 0.3906, 0.4365], ["F", "8f", 0.2481, 0.1611, 0.1347]], "relaxed_in": "r²SCAN", "starting_structure": "a calculated one from the Alexandria database"}, "values": {"conductivity_W_per_m_K": null}, "ground_state": {"method": "r²SCAN", "program": "our DFT code", "energy_above_hull_meV_per_atom": 30, "magnetic_order": "none"}, "notes_on_the_results": {"notes": ["No conductivity was calculated, since the Boltzmann equation needs every phonon to be real.", "There are imaginary modes at 1 of the 6 wavevectors that were calculated. The lowest calculated mode is 21i cm⁻¹ at Γ. It has 62% of its kinetic energy on Sn, 20% on F and 19% on Ba. F moves furthest. So the crystal would probably distort at 0 K, unless zero-point motion prevents it. Heat can make such a structure stable, which harmonic phonons can't show.", "The remaining notes are on the crystal's structure and ground state.", "Another structure of this formula, one built by analogy in space group P-1, lies 24 meV per atom below the crystal."]}, "run_times": {"this_property": ["Our DFT code, r²SCAN single point, 29 runs (18 atoms, 32 k-points): 22 to 38 s each on 4 vCPUs (Intel Xeon), summing to 15 min.", "Our DFT code, r²SCAN single point, 96 runs (36 atoms, 16 k-points): 8 to 30 s each on 16 vCPUs, summing to 30 min.", "Our DFT code, r²SCAN DFPT permittivity and Born charges with their ground state (18 atoms, 3×3×3 k-mesh, further k-points of its own for the field's response): 20 s on 16 vCPUs (Intel Xeon).", "phonopy, phonon spectrum and thermal properties from given force constants (18 atoms): 8 s on 4 vCPUs (AMD EPYC).", "phonopy, phonon density of states from given force constants (18 atoms): 4 s on 4 vCPUs (AMD EPYC).", "Together these used 9.1 vCPU-hours."]}}